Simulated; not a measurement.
{"formula": "CaZnSnF6", "space_group": "P312", "property": "dielectric response", "method": {"name": "r²SCAN perturbation theory, at 0 K", "program": "dft", "known_error": "In our tests against measurements, in r²SCAN, electronic permittivities of main-group and closed-shell compounds were typically 4% too high (65 crystals)."}, "notes": ["The indices and the reflectance, at normal incidence, hold well below the gap and above the vibrations, and the polarisability is by Clausius and Mossotti's relation. A single permittivity is a mean over directions, and the single index and the reflectance follow from the mean electronic permittivity. The principal indices are listed lowest first, and the birefringence is their spread.", "Tensors have x along a and y in the plane of a and b, and a Born tensor is that of the atom at its site's listed position, with a row for each direction of the field.", "The listed frequencies are harmonic, at Γ and transverse, with each degenerate set given once, and a negative one is imaginary. Stability away from Γ wasn't calculated.", "The values leave out spin–orbit coupling.", "The remaining notes are on the crystal's structure and ground state.", "The gap of a halide in r²SCAN is typically 25 to 35% too narrow, by our tests."], "caution": "Some of these results are doubtful; see the notes after them.", "values": {"static_permittivity": null, "electronic_permittivity": 2.68, "ionic_permittivity": null, "refractive_index": 1.64, "principal_refractive_indices": [1.634, 1.639, 1.639], "birefringence": 0.005, "reflectance_below_the_gap": 0.058, "electronic_polarisability_Å3_per_formula_unit": 11.8, "static_permittivity_tensor": null, "electronic_permittivity_tensor": [[2.69, 0, 0], [0, 2.69, 0], [0, 0, 2.67]], "born_charges_e": [{"site": "Ca", "mean": 2.45, "tensor": [[2.56, 0, 0], [0, 2.56, 0], [0, 0, 2.21]]}, {"site": "Zn", "mean": 2.42, "tensor": [[2.43, 0, 0], [0, 2.43, 0], [0, 0, 2.39]]}, {"site": "Sn", "mean": 3.17, "tensor": [[3.14, 0, 0], [0, 3.14, 0], [0, 0, 3.24]]}, {"site": "F", "mean": -1.34, "tensor": [[-1.65, -0.12, 0.81], [-0.06, -1.06, 0.05], [0.8, 0.09, -1.31]]}], "infrared_active_frequencies_cm-1": [-49, 55, 103, 118, 121, 159, 177, 232, 260, 269, 315, 325, 361], "permittivity_that_each_adds": null, "other_optical_frequencies_cm-1": [206, 362, 418], "highest_polar_longitudinal_frequency_cm-1": 458}, "structure": {"cell": {"a": 5.631, "c": 5.004}, "sites": [["Ca", "1a", 0, 0, 0], ["Zn", "1c", "1/3", "2/3", 0], ["Sn", "1f", "2/3", "1/3", 0.5], ["F", "6l", 0.0322, 0.3606, 0.2238]], "relaxed_in": "r²SCAN", "starting_structure": "a calculated one from the Alexandria database"}, "ground_state": {"method": "r²SCAN", "program": "dft", "energy_above_hull_meV_per_atom": 111, "magnetic_order": "none"}, "notes_on_the_results": {"notes": ["The static permittivity is too unsure to count as a result. A vibration at Γ is imaginary, at 49i cm⁻¹, so in r²SCAN the crystal would distort, unless zero-point motion or heat holds it. The ions' response holds only at a minimum. Moving the atoms along the vibration at 49i cm⁻¹ would lower the space group to P3. From the electrons and the real vibrations alone, the static permittivity would be 55.4 in the plane of a and b and 18.5 along c, with a mean of 43.1. That leaves out a polar vibration that came out imaginary or at zero, so a real crystal's value may be far higher for a field along that vibration's dipole.", "The lowest optical vibration's kinetic energy is 78% F and 12% Ca, and the highest one's 100% F."]}, "run_times": {"this_property": ["r²SCAN DFPT Γ-point phonons, permittivity and Born charges with their ground state (9 atoms, 80 k-points, further k-points of its own for the field's response): 24 s on 16 vCPUs (Intel Xeon)."]}}